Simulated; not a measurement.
{"formula": "CHKN2", "space_group": "P2_12_12_1", "property": "surface energy and band edges", "of": {"face": "(0 0 1)", "termination": "H, with CNH at 0.43 Å beneath it as cut"}, "method": {"name": "r²SCAN+rVV10 on a slab, with HSE06 for the band edges that are marked so", "program": "dft", "known_error": "In our tests on ten faces, ionisation energies were on average 0.4 eV off in HSE06 and 0.8 in r²SCAN, and up to 1.1 and 1.7 too low (MgO), and seven faces' affinities 0.3 and 0.4 eV off on average, and up to 0.9 and 1.2; the surface energy is untested."}, "notes": ["The cut parts a slightly buckled plane of atoms, and a face that ends in the whole plane can have very different values.", "The cut breaks 12.8 K–N (2.88 to 3.04 Å) bonds per nm², besides 6.4 H···N (2.00 Å) hydrogen bonds, for the two new faces together.", "The slab is bare and stoichiometric. A learned potential (PET-OMat) chose its cut and starting positions, from which r²SCAN+rVV10 relaxed it, with its middle held. A reconstruction may have been missed.", "The remaining notes are on the crystal's structure and ground state.", "The gap in r²SCAN+rVV10 is typically 20 to 30% too narrow, by our tests."], "values": {"surface_energy_J_per_m2": 0.27, "ionisation_energy_eV": 4.98, "electron_affinity_eV": 0.57, "ionisation_energy_hse06_eV": 5.55, "electron_affinity_hse06_eV": 0.2, "tensile_surface_stress_averaged_over_directions_N_per_m": 0.3, "outer_atoms_move_out_from_slab_middle_A": {"H": 0.68}}, "structure": {"cell": {"a": 7.059, "b": 8.863, "c": 8.89}, "sites": [["K", "4a", 0.0087, 0.2463, 0.1452], ["K", "4a", 0.2384, 0.106, 0.5094], ["C", "4a", 0.0185, 0.2548, 0.8097], ["C", "4a", 0.2291, 0.4413, 0.4951], ["N", "4a", 0.114, 0.4335, 0.3972], ["N", "4a", 0.1152, 0.8499, 0.703], ["N", "4a", 0.1324, 0.1574, 0.8301], ["N", "4a", 0.1371, 0.5607, 0.0908], ["H", "4a", 0.0752, 0.9533, 0.7442], ["H", "4a", 0.1729, 0.5209, 0.1955]], "relaxed_in": "r²SCAN+rVV10", "starting_structure": "a measured one from the Crystallography Open Database", "slab": {"atoms": 120, "thickness_A": 26.7, "surface_cell": {"a": 7.06, "b": 8.86, "gamma": 90.0}}}, "ground_state": {"method": "r²SCAN+rVV10", "program": "dft", "energy_above_hull_meV_per_atom": 21, "magnetic_order": "none"}, "notes_on_the_results": {"notes": ["Another cut of this face gives 0.36 J/m²."]}, "run_times": {"this_property": ["The learned potential PET-OMat, first guess at the structure, which DFT may not use (40 atoms): 23 s on 4 vCPUs (AMD EPYC).", "The learned potential PET-OMat, screening and relaxations of candidate slabs, 4 runs: from 4.3 min (at most 128 atoms, 1 face) to 24 min (at most 128 atoms, 11 faces) on 16 vCPUs (AMD EPYC), summing to 53 min.", "r²SCAN+rVV10 relaxation in a fixed cell, 10 runs (6 k-points, cell with vacuum): from 42 s (80 atoms, 8 steps) to 1.8 min (80 atoms, 17 steps) on 16 vCPUs (AMD EPYC), summing to 13 min.", "r²SCAN+rVV10 single point, 18 runs: from 6 s (40 atoms, 24 k-points) to 44 s (120 atoms, 9 k-points, cell with vacuum) on 16 vCPUs (AMD EPYC), summing to 7.2 min.", "r²SCAN+rVV10 single point with band energies, 6 runs: from 10 s (40 atoms, 3×3×3 k-mesh, bands at 1 k-point) to 2.0 min (120 atoms, 6 k-points, bands at 14 k-points, cell with vacuum) on 16 vCPUs (AMD EPYC), summing to 8.6 min.", "HSE06 single point, 6 runs: from 34 s (40 atoms, 3×3×3 k-mesh) to 76 s (80 atoms, 4 k-points, cell with vacuum) on 16 vCPUs (AMD EPYC), summing to 5.8 min.", "Together these used 23 vCPU-hours.", "These runs were for 5 cuts of its faces together."]}}